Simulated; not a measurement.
{"material": "amorphous SiO₂/largely crystalline HfO₂ with an oxide layer of 50% Al and 50% Ta", "family": "dipole layers between amorphous silica and largely crystalline hafnia", "design": {"dopant": "Ta", "codopant": "Al", "share": 50}, "added_cations_1e14_per_cm2": {"Al": 3.63, "Ta": 3.63}, "method": "Learned potentials made this structure. NEP89 quenched the two films, and PET-MAD relaxed them, and then, with every mass set to 25 u, melted the middle of the stack at 5000 K, held it at 3200 K for 4.5 ps, cooled it to 1400 K in 9 ps and then to 100 K, and relaxed it. r²SCAN at 500 eV (PAW, Γ point, dipole correction) then relaxed it for up to 12 steps, towards 0.12 eV/Å. Atoms tagged 0 stayed where the potentials put them, and those tagged 2 moved as one body. The undoped stacks' and crystalline oxides' values were calculated beforehand in the DFT code, with the same PAW files. A threshold shift is the vacuum step of a blank, which is the same stack with a layer of HfO₂, less this stack's.", "check_against_measurements": "This method missed its check: for six elements, differences between mean shifts were 0.32 V off, where 0.25 was allowed and predicting no change gives 0.44. That supports a large change's direction, and not its size. The other quantities are unchecked. Measured with Al alone, in other stacks: +40 mV for each 10¹⁴/cm² (Suarez-Segovia et al., IEEE Electron Device Letters), and +0.12 V for 0.56 nm of its oxide (Zheng et al., IEEE Transactions on Electron Devices, 2022).", "limits": "There is no silicon channel, gate metal or fixed charge, and the layer was put at the interface by hand. The potentials have no explicit long-range electrostatics. PET-MAD's energies favour large dipoles more than r²SCAN's do, so it probably exaggerates differences between layers. The slab's free faces can set its gap. The melt's height is fixed by an assumed volume for each oxide, which the added thickness mostly repeats.", "note": "This is one small glass. Its step scatters from glass to glass by 0.6 to 1.2 V, depending on the layer, so only the mean of many is a prediction. A state's shares are as the DFT code divides it among the atoms, and another division would give other shares.", "zero_of_the_shifts": "The blank only adds HfO₂ to HfO₂, which should shift nothing, yet its vacuum step lies 0.26 ± 0.05 V from that of the stack with no layer, for an unknown cause. So the zero of these shifts is unsure by about that much, and those from the blank were mostly more negative than the measured ones.", "threshold_shift_of_all_cells_V": {"mean": 0.101, "standard_error": 0.066, "cells": 125, "mean_from_the_stack_with_no_layer": 0.368}, "r2SCAN": {"vacuum_step_hafnia_less_silica_eV": -0.916, "slab_gap_eV": 3.515, "highest_filled_state_shares": {"O": 0.95, "Si": 0.0, "Hf": 0.05, "Ta": 0.0, "Al": 0.0}, "lowest_empty_state_shares": {"O": 0.38, "Si": 0.01, "Hf": 0.1, "Ta": 0.49, "Al": 0.01}, "threshold_shift_V": -0.691, "largest_force_left_eV_per_angstrom": 0.065, "dopants": {"Al": {"effective_coordination_number": 4.11, "oxygen_bond_angstrom": 1.784, "share_of_its_oxygens_on_Si": 0.29, "share_of_its_oxygens_on_Hf": 0.53}, "Ta": {"effective_coordination_number": 4.75, "oxygen_bond_angstrom": 1.932, "share_of_its_oxygens_on_Si": 0.25, "share_of_its_oxygens_on_Hf": 0.65}}, "Si_O_Si_bridges": 43, "oxygens_on_one_Si": 10, "O_O_bonds": 0}, "structure_from_the_learned_potentials": {"cell_angstrom": [10.5, 10.5, 29.0], "elements": "O O O Si O Si O Si O O O Si Si O Si O Si O O Si O O O Si Si O O O Si Si O Si O Si O Si O Si O Si O O Si O Si O O O O Si O O O O O O O O O O Si O Si O Si O O O O O Si O Hf Hf O Hf O O O O O O Hf O Hf Hf O Hf O Hf O O O O O Hf Hf Hf O O Hf O Hf O O O O Hf Hf O O O Hf O O O Hf O O Hf O O O Hf O O O O O O Hf O Hf O O O Hf O O Hf O O Hf O Ta Al O O Ta O O Al Ta Ta O O O O Al O O O O O O O Al O", "tags": "111010011010001111101001000000111001010101100100101101010011110010001110222112122122121111221112111212121121212122121122212221212111212212121221111111111111111111111111", "positions_angstrom": [[2.48, 6.122, 9.978], [4.01, 2.991, 12.56], [4.595, 0.099, 9.803], [3.048, 6.274, 8.471], [5.901, 6.063, 9.953], [3.704, 4.766, 6.006], [3.866, 1.414, 7.516], [4.094, 1.412, 13.195], [8.574, 8.498, 11.349], [5.513, 8.206, 5.391], [6.924, 5.0, 12.139], [8.765, 9.824, 6.324], [5.03, 0.634, 8.333], [2.208, 0.648, 5.567], [3.556, 9.828, 10.82], [5.598, 1.252, 13.774], [5.685, 7.35, 9.013], [9.244, 0.427, 12.07], [8.543, 1.641, 9.827], [8.962, 6.721, 6.515], [3.7, 8.234, 11.277], [8.94, 5.704, 7.795], [10.147, 10.12, 5.479], [2.955, 6.731, 11.431], [7.987, 1.631, 8.31], [7.657, 6.452, 5.544], [0.04, 3.918, 8.952], [5.44, 9.821, 7.442], [5.764, 9.775, 5.835], [8.961, 4.293, 8.591], [3.572, 0.303, 12.158], [6.974, 8.766, 11.374], [1.083, 1.548, 9.076], [3.611, 1.467, 5.916], [2.461, 5.691, 5.403], [7.401, 4.752, 13.666], [8.666, 0.412, 7.514], [9.049, 1.894, 11.34], [1.766, 6.825, 7.65], [1.004, 10.421, 9.083], [6.324, 6.992, 7.588], [7.93, 4.375, 9.851], [3.818, 3.874, 11.164], [6.371, 1.542, 8.383], [6.106, 6.777, 5.983], [0.639, 9.179, 12.169], [8.414, 3.063, 7.661], [5.112, 5.533, 5.58], [2.208, 9.869, 9.976], [1.471, 6.856, 6.041], [6.381, 8.534, 9.867], [10.169, 9.886, 9.814], [4.819, 0.511, 5.239], [3.838, 5.362, 11.861], [8.879, 8.308, 6.92], [5.261, 3.685, 10.419], [3.632, 4.993, 7.626], [3.628, 3.132, 5.593], [1.873, 6.795, 12.573], [10.486, 2.669, 11.25], [9.828, 9.544, 11.37], [6.666, 10.225, 11.932], [1.202, 9.896, 5.986], [1.726, 8.403, 5.506], [6.536, 4.74, 10.598], [1.096, 9.805, 7.59], [4.09, 7.516, 8.669], [7.354, 10.024, 5.507], [7.882, 2.408, 12.322], [2.444, 3.398, 10.406], [0.917, 2.921, 9.924], [10.402, 6.494, 5.773], [4.067, 9.348, 23.327], [9.324, 9.343, 23.339], [5.214, 0.595, 23.761], [2.652, 9.316, 19.584], [2.948, 1.942, 18.061], [0.288, 2.343, 21.942], [9.322, 8.28, 16.629], [5.539, 5.847, 21.942], [5.21, 4.098, 23.756], [6.79, 8.86, 17.881], [4.063, 5.845, 23.326], [8.07, 2.344, 21.756], [4.126, 4.174, 14.523], [1.405, 0.595, 22.224], [7.209, 4.104, 19.802], [7.938, 9.745, 16.467], [9.286, 7.972, 19.359], [8.208, 5.998, 19.597], [0.291, 9.345, 21.944], [8.065, 5.847, 21.755], [5.564, 2.3, 18.795], [4.322, 10.03, 18.873], [3.37, 0.265, 16.412], [1.4, 7.594, 22.22], [2.737, 5.92, 19.633], [1.228, 2.418, 19.266], [6.784, 7.594, 20.11], [2.774, 0.6, 23.699], [0.201, 7.313, 17.99], [10.467, 7.59, 23.754], [7.861, 9.346, 19.578], [5.21, 7.596, 23.757], [4.461, 6.063, 14.468], [7.001, 0.567, 20.205], [8.028, 0.596, 23.717], [5.41, 7.418, 18.412], [4.064, 2.345, 23.329], [1.553, 0.513, 20.04], [2.813, 5.842, 21.737], [5.896, 0.788, 16.679], [1.401, 4.093, 22.222], [2.819, 9.356, 21.739], [4.475, 5.375, 18.717], [5.545, 9.348, 21.947], [7.88, 2.114, 19.294], [1.71, 8.461, 14.9], [2.77, 4.096, 23.695], [9.322, 2.341, 23.338], [0.285, 5.842, 21.938], [7.049, 8.5, 15.135], [8.025, 7.596, 23.712], [6.655, 4.096, 22.238], [10.467, 4.092, 23.756], [6.982, 6.114, 14.539], [2.817, 2.343, 21.738], [9.774, 2.382, 19.373], [2.771, 7.597, 23.689], [6.908, 5.977, 17.974], [5.836, 4.114, 18.083], [8.466, 0.28, 18.148], [9.319, 5.841, 23.338], [4.969, 3.432, 16.27], [8.024, 4.094, 23.712], [8.074, 9.353, 21.756], [8.935, 6.654, 15.159], [10.471, 0.592, 23.759], [4.336, 7.723, 16.772], [6.659, 0.596, 22.241], [1.727, 4.152, 20.096], [5.544, 2.346, 21.948], [6.654, 7.596, 22.239], [1.9, 5.98, 17.825], [5.622, 7.624, 14.211], [1.231, 4.822, 16.675], [0.775, 0.988, 15.903], [7.517, 2.973, 17.118], [3.038, 8.95, 16.066], [0.987, 3.221, 17.357], [1.431, 7.532, 20.005], [7.256, 0.904, 13.055], [6.623, 2.167, 15.682], [2.18, 1.962, 16.192], [8.903, 4.735, 14.188], [9.863, 5.609, 18.756], [1.842, 8.769, 17.706], [7.846, 0.884, 14.866], [0.912, 7.988, 13.384], [3.196, 1.885, 14.46], [6.347, 3.64, 14.281], [10.498, 5.984, 16.234], [9.794, 7.51, 13.772], [6.198, 7.766, 12.444], [2.36, 4.095, 15.467], [4.322, 8.924, 14.492], [4.544, 1.016, 17.992], [3.944, 7.621, 19.751]]}, "structure_after_r2SCAN": {"cell_angstrom": [10.5, 10.5, 29.0], "elements": "O O O Si O Si O Si O O O Si Si O Si O Si O O Si O O O Si Si O O O Si Si O Si O Si O Si O Si O Si O O Si O Si O O O O Si O O O O O O O O O O Si O Si O Si O O O O O Si O Hf Hf O Hf O O O O O O Hf O Hf Hf O Hf O Hf O O O O O Hf Hf Hf O O Hf O Hf O O O O Hf Hf O O O Hf O O O Hf O O Hf O O O Hf O O O O O O Hf O Hf O O O Hf O O Hf O O Hf O Ta Al O O Ta O O Al Ta Ta O O O O Al O O O O O O O Al O", "tags": "111010011010001111101001000000111001010101100100101101010011110010001110222112122122121111221112111212121121212122121122212221212111212212121221111111111111111111111111", "positions_angstrom": [[2.432, 6.07, 9.938], [3.98, 2.866, 12.493], [4.562, 0.055, 9.779], [3.048, 6.274, 8.471], [5.858, 5.985, 9.92], [3.704, 4.766, 6.006], [3.866, 1.414, 7.516], [4.031, 1.277, 13.124], [8.541, 8.391, 11.312], [5.513, 8.206, 5.391], [6.791, 4.806, 12.112], [8.765, 9.824, 6.324], [5.03, 0.634, 8.333], [2.208, 0.648, 5.567], [3.53, 9.722, 10.765], [5.522, 1.098, 13.717], [5.672, 7.296, 9.01], [9.21, 0.332, 12.039], [8.522, 1.612, 9.83], [8.962, 6.721, 6.515], [3.67, 8.132, 11.242], [8.94, 5.704, 7.795], [10.147, 10.12, 5.479], [2.919, 6.636, 11.389], [7.987, 1.631, 8.31], [7.657, 6.452, 5.544], [0.04, 3.918, 8.952], [5.44, 9.821, 7.442], [5.764, 9.775, 5.835], [8.961, 4.293, 8.591], [3.507, 0.169, 12.107], [6.941, 8.638, 11.365], [1.033, 1.497, 9.104], [3.611, 1.467, 5.916], [2.461, 5.691, 5.403], [7.284, 4.528, 13.626], [8.666, 0.412, 7.514], [9.019, 1.818, 11.35], [1.766, 6.825, 7.65], [0.972, 10.372, 9.088], [6.324, 6.992, 7.588], [7.911, 4.351, 9.838], [3.793, 3.786, 11.116], [6.371, 1.542, 8.383], [6.106, 6.777, 5.983], [0.572, 9.049, 12.145], [8.414, 3.063, 7.661], [5.112, 5.533, 5.58], [2.173, 9.769, 9.945], [1.471, 6.856, 6.041], [6.364, 8.476, 9.85], [10.132, 9.817, 9.791], [4.819, 0.511, 5.239], [3.823, 5.277, 11.775], [8.879, 8.308, 6.92], [5.211, 3.588, 10.325], [3.632, 4.993, 7.626], [3.628, 3.132, 5.593], [1.815, 6.648, 12.505], [10.438, 2.622, 11.255], [9.781, 9.446, 11.335], [6.626, 10.086, 11.929], [1.202, 9.896, 5.986], [1.726, 8.403, 5.506], [6.478, 4.647, 10.546], [1.096, 9.805, 7.59], [4.09, 7.516, 8.669], [7.354, 10.024, 5.507], [7.833, 2.288, 12.338], [2.398, 3.339, 10.391], [0.87, 2.884, 9.928], [10.402, 6.494, 5.773], [3.832, 8.99, 23.214], [9.089, 8.985, 23.226], [4.979, 0.236, 23.648], [2.457, 8.985, 19.479], [2.742, 1.62, 17.95], [0.053, 1.984, 21.83], [9.142, 8.009, 16.548], [5.304, 5.488, 21.829], [4.975, 3.739, 23.644], [6.603, 8.528, 17.773], [3.828, 5.486, 23.214], [7.835, 1.985, 21.644], [3.996, 3.932, 14.508], [1.17, 0.236, 22.112], [6.981, 3.769, 19.748], [7.759, 9.478, 16.404], [9.069, 7.611, 19.27], [8.008, 5.662, 19.491], [0.056, 8.986, 21.831], [7.83, 5.488, 21.643], [5.339, 1.96, 18.719], [4.101, 9.705, 18.725], [3.225, 0.013, 16.273], [1.165, 7.235, 22.108], [2.528, 5.573, 19.534], [1.024, 2.074, 19.151], [6.559, 7.253, 20.001], [2.539, 0.241, 23.587], [0.011, 6.998, 17.914], [10.232, 7.231, 23.642], [7.656, 9.002, 19.481], [4.974, 7.237, 23.645], [4.354, 5.805, 14.399], [6.761, 0.205, 20.098], [7.793, 0.237, 23.605], [5.213, 7.083, 18.314], [3.829, 1.986, 23.216], [1.327, 0.161, 19.924], [2.578, 5.483, 21.625], [5.755, 0.497, 16.599], [1.166, 3.734, 22.109], [2.584, 8.997, 21.627], [4.258, 5.045, 18.62], [5.31, 8.989, 21.835], [7.673, 1.779, 19.265], [1.553, 8.203, 14.839], [2.535, 3.738, 23.583], [9.087, 1.982, 23.226], [0.05, 5.484, 21.826], [6.89, 8.309, 15.015], [7.79, 7.237, 23.6], [6.42, 3.737, 22.126], [10.232, 3.733, 23.644], [6.872, 5.911, 14.475], [2.582, 1.984, 21.626], [9.568, 2.048, 19.26], [2.536, 7.238, 23.577], [6.701, 5.635, 17.888], [5.634, 3.781, 18.046], [8.294, -0.057, 18.104], [9.084, 5.483, 23.225], [4.799, 3.115, 16.223], [7.789, 3.736, 23.6], [7.839, 8.994, 21.644], [8.822, 6.452, 15.047], [10.236, 0.234, 23.647], [4.158, 7.428, 16.668], [6.424, 0.238, 22.129], [1.498, 3.808, 19.981], [5.309, 1.987, 21.836], [6.419, 7.238, 22.126], [1.696, 5.654, 17.736], [5.493, 7.392, 14.108], [1.018, 4.518, 16.577], [0.642, 0.716, 15.673], [7.343, 2.683, 17.109], [2.879, 8.683, 15.992], [0.786, 2.903, 17.235], [1.21, 7.189, 19.888], [7.215, 0.762, 13.032], [6.489, 1.911, 15.637], [2.008, 1.703, 16.063], [8.795, 4.519, 14.115], [9.643, 5.271, 18.615], [1.653, 8.474, 17.602], [7.752, 0.672, 14.827], [0.799, 7.794, 13.302], [3.098, 1.72, 14.36], [6.243, 3.45, 14.301], [10.341, 5.727, 16.124], [9.685, 7.286, 13.646], [6.152, 7.59, 12.364], [2.197, 3.841, 15.399], [4.16, 8.649, 14.397], [4.35, 0.701, 17.864], [3.723, 7.286, 19.628]]}, "run_times": ["melt and quench of 2 cells with the learned potential PET-MAD, 64 runs (168 atoms): 2,241 to 5,120 s each on 4 vCPUs (AMD EPYC, Intel Xeon).", "r²SCAN relaxation, 128 runs (168 atoms): 85 to 1,260 s each on 16 vCPUs (AMD EPYC, Intel Xeon).", "HSE06 single point, 3 runs (168 atoms): 426 to 1,190 s each on 16 vCPUs (AMD EPYC, Intel Xeon)."]}